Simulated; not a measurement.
{"formula": "CrB", "space_group": "Cmcm", "property": "relaxed structure and ground state", "method": {"name": "r²SCAN+D3", "program": "dft", "in_general": "The crystal is relaxed with density functional theory in a plane-wave PAW code, using r²SCAN+D3, with spin. That is r²SCAN, a meta-GGA functional, with the D3(BJ) correction for dispersion forces. DFT starts from a learned potential's guess (PET-MAD or PET-OMat) where that lies near the starting structure, and from the starting structure too where the guess goes far. A few collinear magnetic orders are tried wherever a moment survives, and the relaxation keeps the starting symmetry unless such an order lowers it. All this is at 0 K, for perfectly ordered crystals, without zero-point energy, spin–orbit coupling or a Hubbard U. D3 adds an attraction between pairs of atoms, whose strength goes by their elements and their numbers of neighbours. It is used with Becke–Johnson damping and without its three-body term. D4 has one, but its pair terms differ too, since they depend on charges and have other fitted numbers. In the binding between layers, chains or molecules, that difference outweighed the triples in about half of 38 crystals that we compared. For some elements the pairs' strength can change abruptly with the number of neighbours, which put steps of up to 75 meV per atom in the energies of their measured crystals as we scaled the cells. Such steps turned up with Cr, Mn, Fe, Co, Ni, Ge, Mo, Tc, Ru, Pd, In, Sn, W, Re, Tl and Pb, though seldom with some of them.", "caveats": ["In our tests, without D3, r²SCAN made most magnetic metals' net moments too large, a few by over half. A weak moment can be several times too large, and even a large one may not be real.", "r²SCAN puts the magnetic metals Cr, Fe and Co too low in energy beside many of their compounds, so one that has been made can seem unstable, most of all where that element is among its competing phases. In our tests, the formation energies of CoSb, Co₂P, Zr₂Co, HfCo₂, FeGe, FeSi and Cr₃Si lay about 0.1 to 0.2 eV per atom above measured ones, but those of Pt's alloys with Cr or Fe (CrPt₃, FePt, FePt₃ and Fe₃Pt) lay about as far below."]}, "notes": ["r²SCAN puts the magnetic metals Cr, Fe and Co too low in energy beside many of their compounds, so one that has been made can seem unstable, most of all where that element is among its competing phases. In our tests, the formation energies of CoSb, Co₂P, Zr₂Co, HfCo₂, FeGe, FeSi and Cr₃Si lay about 0.1 to 0.2 eV per atom above measured ones, but those of Pt's alloys with Cr or Fe (CrPt₃, FePt, FePt₃ and Fe₃Pt) lay about as far below.", "In our tests, without D3, r²SCAN made most magnetic metals' net moments too large, a few by over half. A weak moment can be several times too large, and even a large one may not be real.", "The dispersion term of r²SCAN+D3 can change abruptly with an atom's number of neighbours. As we scaled measured crystals' cells, this put steps of up to 53 meV per atom in the energies of some with Cr. We didn't check this crystal or its elements' references for such a step. One could make its cell and energy wrong."], "structure": {"cell": {"a": 2.892, "b": 7.783, "c": 2.9}, "sites": [["Cr", "4c", 0, 0.1454, 0.25], ["B", "4c", 0, 0.435, 0.25]], "relaxed_in": "r²SCAN+D3", "starting_structure": "a measured one from the Crystallography Open Database", "before_relaxation": {"space_group": "Cmcm", "cell": {"a": 2.969, "b": 7.858, "c": 2.932}, "sites": [["Cr", "4c", 0, 0.1445, 0.25], ["B", "4c", 0, 0.435, 0.25]]}}, "values": {"volume_Å3_per_atom": 8.16, "density_g_per_cm3": 6.39, "formation_energy_eV_per_atom": -0.451, "band_gap_eV": 0.0, "magnetic_order": "antiferromagnetic", "net_spin_moment_μB_per_formula_unit": 0.0, "largest_atomic_spin_moment_μB": 0.53}, "measured": ["Measured at an unlisted temperature: a = 2.969 Å, b = 7.858 Å and c = 2.932 Å (Wyckoff, Crystal Structures, volume 1, 1963; COD 9008948). The relaxed volume is 4.6% smaller. In the measured cell, the relaxed fractional coordinates put every atom within 0.01 Å of its measured place."], "notes_on_the_results": {"notes": ["Relaxed CrB: space group Cmcm, 4 atoms in the primitive cell, 8.16 Å³ per atom, 6.39 g/cm³", "Neighbours: Cr has 7 B (4 at 2.14, 2 at 2.18 and 1 at 2.25 Å) and 10 Cr at 2.62 to 2.90 Å. B has 2 B at 1.77 Å (110° apart) and 7 Cr (4 at 2.14, 2 at 2.18 and 1 at 2.25 Å).", "Formation energy: −0.451 eV per atom, from antiferromagnetic bcc Cr (space group Im-3m) and α-rhombohedral B (space group R-3m).", "Magnetism: antiferromagnetic, with no net moment. Spins are opposed in half of the Cr–Cr pairs at 2.62 Å and in half at 2.69 Å. The spins form (001) layers 1.5 Å apart, two up and two down. The moments within atomic spheres, whose radii are about 0.4 of each atom's shortest bond and so grow with it, are Cr ±0.53 μB. DFT often gives a metal weak moments that the real one lacks, so these may not be real.", "This is the lowest state found from 16 collinear starts. On the structure relaxed from parallel spins, rougher runs with fewer k-points give the states these energies in meV per Cr, by the share of Cr–Cr pairs that are opposed: this order (half at 2.61 Å, half at 2.89 Å and none at 4.14 Å), −5.0; half at 2.61 Å, all at 2.89 Å and half at 4.14 Å (0.4 μB on Cr), −1.6; no moments, 0. With each relaxed and with the full k-points, this state lies 5.2 meV per Cr below the state without moments.", "Band gap (r²SCAN+D3): none, so it is a metal. The density of states at the Fermi level, averaged over about 0.1 eV, is 0.53 per eV per atom."]}, "run_times": {"this_calculation": ["r²SCAN+D3 single point, 18 runs: from 4 s (4 atoms, 1,080 k-points, light settings) to 10 s (4 atoms, 864 k-points, spin-polarised, light settings) on 4 vCPUs (AMD EPYC), summing to 2.3 min.", "r²SCAN+D3 single point, 4 runs (8 atoms, spin-polarised): from 4 s (486 k-points, light settings) to 25 s (3,456 k-points) on 16 vCPUs, summing to 52 s.", "r²SCAN+D3 relaxation, 2 runs (4 atoms, 1,200 k-points): 9 s (6 steps) and 18 s (8 steps) on 4 vCPUs (AMD EPYC).", "r²SCAN+D3 relaxation, 7 runs: from 8 s (4 atoms, 6,912 k-points, 7 steps) to 20 s (8 atoms, 1,400 k-points, spin-polarised, 6 steps) on 16 vCPUs, summing to 85 s.", "r²SCAN+D3 single point with band energies (8 atoms, 3,456 k-points, bands at 924 k-points, spin-polarised): 54 s on 16 vCPUs (AMD EPYC).", "s-dftd3, D3 dispersion energies at several volumes (4 atoms): 1 s on 4 vCPUs (Intel Xeon).", "Together these used 62 vCPU-minutes."]}}